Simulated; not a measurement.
{"formula": "Rb2NpBr4Cl2", "space_group": "C2/m", "property": "refractive index and optical absorption", "method": {"name": "r²SCAN+rVV10 by independent particles, moved to HSE06's gap, without excitons, local fields, phonons or spin–orbit coupling", "program": "dft", "known_error": "We have no test on magnets, and in our tests on 54 other crystals with direct gaps over 1.2 eV, it missed the refractive index measured below the gap by 3% on average."}, "notes": ["In a magnet one shift for all transitions is crude, and those within an ion's own shell, which colour many such crystals, are missing. With Np, spin–orbit coupling could lower the edge by anything from almost nothing to about 1.2 eV, and no value from this spectrum is corrected for that. If p, d or f levels of Np form a band edge, spin–orbit coupling mixes them, which can brighten a weak or forbidden transition, though not one that parity forbids, and can shrink the spread between polarisations. r²SCAN+rVV10 misplaces the f levels of Np, so the transitions from or to them are unreliable.", "Spin–orbit coupling, which is left out, splits a partly filled f shell, and may change the gap and this spectrum markedly.", "The onsets share the error of HSE06's gap. We have no test on such magnets, and in our tests on four magnetic dioxides of actinides HSE06 missed the measured gap by 0.3 eV on average.", "Coordinates of k are in the reciprocal axes of the conventional cell.", "The remaining notes are on the crystal's structure and ground state.", "A partly filled 5f shell has several states in r²SCAN, and a calculation can end in one that is up to 0.1 eV per atom above the lowest, with another gap and another ranking of the magnetic orders.", "The ground state's moments on neptunium are the spins alone, without the orbital moments that spin–orbit coupling brings. The real moments on neptunium, and their order, may be quite different, or they may vanish.", "r²SCAN puts the filled 5f levels of neptunium too high and the empty ones too low, so the real gap may be much wider than r²SCAN's, as it was by 1.5 to 2 eV in our tests of three dioxides.", "r²SCAN+rVV10 can choose the wrong magnetic order, or give one to a crystal that really has none."], "caution": "Some of these results are doubtful; see the notes after them.", "values": {"refractive_index_at_long_wavelengths": 1.79, "electronic_permittivity": 3.2, "refractive_index_at_589_nm": 1.83, "refractive_index_at_589_nm_by_polarisation": {"at 38° from c": 1.8, "at 32° from a": 1.83, "along b": 1.86}, "birefringence_at_long_wavelengths": 0.045, "birefringence_at_589_nm": 0.056, "abbe_number": 26, "onset_of_direct_absorption_at_1_per_μm_eV": 3.31, "onset_above_band_gap_eV": 0.25, "onset_of_direct_absorption_at_10_per_μm_eV": 4.27, "direct_absorption_at_589_nm_per_μm": 0, "efficiency_of_an_ideal_solar_cell_0.5_μm_thick_by_direct_absorption_percent": 1.2}, "structure": {"cell": {"a": 12.667, "b": 7.655, "c": 6.181, "beta": 95.49}, "sites": [["Rb", "4i", 0.3395, 0, 0.7224], ["Np", "2a", 0, 0, 0], ["Br", "8j", 0.099, 0.2593, 0.7816], ["Cl", "4i", 0.159, 0, 0.2925]], "relaxed_in": "r²SCAN+rVV10", "starting_structure": "a calculated one from the Alexandria database"}, "ground_state": {"method": "r²SCAN+rVV10", "program": "dft", "energy_above_hull_meV_per_atom": 4, "magnetic_order": "ferromagnetic", "kind_of_order_is_decided_in_this_method": false}, "notes_on_the_results": {"notes": ["Every transition is moved up by 1.50 eV, which makes the least direct gap 3.08 eV, as in HSE06. That is also its band gap, to within 0.02 eV.", "The transition across r²SCAN+rVV10's least direct gap, at the zone-boundary point k = (0.5, 0.5, −0.5), is forbidden or nearly so: its Kane energy 2|p|²/m is under 0.01 eV. The first transition at that point whose mean Kane energy is 1 eV or more lies 3.02 eV higher.", "Some polarisation reaches 1 per μm at 3.28 eV, but from 3.54 to 3.87 eV none does, and only at 4.02 eV do they all. The first polarisation lies along b and the last at 40° from a, 90° apart. In between, the strongest absorption falls back to 0.00 per μm, at 3.73 eV.", "Up to 10 eV, the mean ε₂, smoothed by 0.1 eV, has 5 peaks, of which the lowest in energy and the most prominent are 0.15 at 3.4 eV, 3.0 at 6.2 eV, 1.5 at 6.8 eV and 3.2 at 7.8 eV.", "Sunlight (AM1.5G) offers 1.5 mA/cm² above the band gap of 3.06 eV, of which a film 500 nm thick on a mirror, with no reflection at its front, absorbs 0.5. With only the radiative loss of a perfect absorber with that gap, a film's efficiency would be 1.2%.", "A weaker band lies below the main absorption, and the onset at 1 per μm may be either's.", "The remaining notes are on the crystal's structure and ground state.", "The magnetic order is undecided, since the lowest states are too close to rank with confidence.", "The magnetic order is in doubt, since the runs that ranked the orders may have filled the orbitals differently."]}, "run_times": {"this_property": ["HSE06 single point with band energies, 2 runs (9 atoms, 36 k-points, bands at 4 k-points, spin-polarised): 4.6 to 4.7 min each on 16 vCPUs (Intel Xeon).", "PBEsol+U single point, 2 runs (9 atoms, 9 k-points, spin-polarised): 11 to 14 s each on 4 vCPUs (Intel Xeon).", "PBEsol+U search for the lowest filling of the orbitals (9 atoms, 9 k-points, spin-polarised, light settings): 1.7 min on 4 vCPUs (Intel Xeon).", "r²SCAN+rVV10 single point with independent-particle optics, 2 runs (9 atoms, 126 k-points, spin-polarised): 46 s (1 k-point for the optics, 31 empty bands) and 4.5 min (64 empty bands, k·p interpolation between the k-points) on 16 vCPUs (Intel Xeon).", "Together these used 4.0 vCPU-hours."]}}